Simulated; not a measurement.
{"formula": "AgGaTe2", "space_group": "P2_1/c", "property": "large polarons", "method": {"name": "r²SCAN+rVV10, by Fröhlich's model and Feynman's solution of it, from the band masses, the Born charges and the vibrations at Γ, with the response to a field in r²SCAN", "program": "dft", "known_error": "In our tests on six simple semiconductors and halides, the electrons' coupling lay within 20% of the value that follows from measurements in five (listed by Devreese, arXiv:cond-mat/0004497) and was half of it in CuCl (whose measured phonon we took from memory), and holes, edges of d or f bands and compounds of Pb, Bi or Po weren't tested."}, "notes": ["Spin–orbit coupling is left out. Where an edge is made of the levels of Te, other than s levels, it can change that carrier's mass severalfold, and the other values change with the mass.", "Masses are in electron masses, at the polar phonons' energy from each band edge, and α is the Fröhlich coupling. The model leaves out short-range forces, which can trap a carrier whatever its α.", "Here k is in the reciprocal vectors of the cell that is given.", "The remaining notes are on the crystal's structure and ground state.", "r²SCAN+rVV10 puts Cu's and Ag's filled d levels too high, so such a compound's gap is typically 0.6 to 1.1 eV too narrow, and can close."], "caution": "Some of these results are doubtful; see the notes after them.", "values": {"electron_frohlich_coupling": 0.17, "electron_polaron_binding_meV": 3.1, "electron_polaron_mass_m_e": 0.1, "hole_frohlich_coupling": null, "hole_polaron_binding_meV": null, "hole_polaron_mass_m_e": null, "mean_longitudinal_polar_phonon_meV": 18}, "structure": {"cell": {"a": 8.365, "b": 8.196, "c": 7.517, "beta": 114.28}, "sites": [["Ag", "4e", 0.1181, 0.1088, 0.4298], ["Ga", "4e", 0.336, 0.6303, 0.5051], ["Te", "4e", 0.1596, 0.6601, 0.7262], ["Te", "4e", 0.3204, 0.1494, 0.8279]], "relaxed_in": "r²SCAN+rVV10", "starting_structure": "a calculated one from the Open Quantum Materials Database"}, "ground_state": {"method": "r²SCAN+rVV10", "program": "dft", "energy_above_hull_meV_per_atom": 44, "magnetic_order": "none"}, "notes_on_the_results": {"notes": ["ε∞ is 10.15 and ε₀ is 12.6, and 1/ε∞ − 1/ε₀, as a mean over directions, is 0.0192. The longitudinal polar modes that screen most lie between 7 and 29 meV. One mean stands for them only roughly.", "Electrons, at Γ: the conductivity mass is 0.097, and α uses ⟨√m⟩² = 0.098. Summed over the polar modes, α is 0.17, and with a mean phonon of 18 meV the length √(ħ/2mω) is 45.9 Å. The polaron is bound by 3.1 meV, and its mass is 0.10.", "Holes, at the zone-boundary point k = (0.5, 0, 0): the conductivity mass is 0.76, and α uses ⟨√m⟩² = 0.81. Summed over the polar modes, α is 0.49, and with a mean phonon of 18 meV the length √(ħ/2mω) is 16.0 Å. The polaron is bound by 9.1 meV, and its mass is 0.83. By direction and band, the masses run from about 0.50 to 1.7 or more, so one mass stands for them only roughly. None of these numbers for the holes counts as a value, since in r²SCAN+rVV10 another valley at a point near k = (0.03, 0, 0.13), or a flat stretch of the band, lies within 0.05 eV of their edge, and the model leaves that out.", "With so narrow a calculated gap, ε∞ and a light band's mass can be far off, and the polarons' values with them.", "The remaining notes are on the crystal's structure and ground state.", "The crystal lies 44 meV per atom above another structure of this formula, a measured one (COD 1509354) in space group I-42d."]}, "run_times": {"this_property": ["r²SCAN+rVV10 finite-difference Γ-point phonons with their ground state (16 atoms, 48 k-points): 7.3 min on 16 vCPUs (Intel Xeon).", "r²SCAN DFPT permittivity and Born charges with their ground state (16 atoms, 48 k-points, further k-points of its own for the field's response): 4.2 min on 16 vCPUs (Intel Xeon).", "r²SCAN+rVV10 single point with band energies, 5 runs (16 atoms, 48 k-points): from 14 s (bands at 10 k-points) to 49 s (bands at 105 k-points) on 16 vCPUs (Intel Xeon), summing to 2.1 min.", "Together these used 3.6 vCPU-hours."]}}